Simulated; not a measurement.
{"formula": "TlPaBr6", "space_group": "R-3", "property": "spin–orbit splittings at the band edges", "method": {"name": "r²SCAN with spin–orbit coupling", "program": "dft", "known_error": "In our tests on 11 semiconductors with no atom heavier than tellurium, r²SCAN's split-off energies were typically 5% under the measured ones (in Carrier and Wei, arXiv:cond-mat/0403409), while its gaps are usually too narrow, and its spin splittings have had only one test against measurement (Sakano et al., arXiv:1205.3005)."}, "notes": ["The bands, and so the gap, were made self-consistent with spin–orbit coupling, with no atom moved.", "The crystal has an inversion, which with time reversal keeps every level twofold, so no band's spins are split.", "Coordinates of k are in the reciprocal axes of the conventional cell.", "The remaining notes are on the crystal's structure and ground state.", "Few compounds of Pa have been made, so a missing competing phase is likelier than usual.", "Where empty 5f levels set the gap, that in r²SCAN+rVV10 can be far narrower than a hybrid functional's, and we haven't tested it against measurement.", "With spin–orbit coupling a gap in r²SCAN+rVV10 is usually too narrow, so it needn't be nearer the real one than the gap without."], "values": {"r²SCAN_gap_without_the_coupling_eV": 1.99, "r²SCAN_gap_with_the_coupling_eV": 1.81, "valence_top_at": "near k = (0.17, −0.11, 0.03)", "conduction_bottom_at": "zone-boundary point k = (0, 0.5, 1)", "valence_spin_splitting_meV": 0, "valence_spin_splitting_coefficient_α_eV_Å": 0, "conduction_spin_splitting_meV": 0, "conduction_spin_splitting_coefficient_α_eV_Å": 0}, "structure": {"cell": {"a": 7.151, "c": 19.772}, "sites": [["Tl", "3a", 0, 0, 0], ["Pa", "3b", 0, 0, 0.5], ["Br", "18f", -0.0015, 0.3867, 0.0885]], "relaxed_in": "r²SCAN+rVV10", "starting_structure": "a calculated one from the Alexandria database"}, "ground_state": {"method": "r²SCAN+rVV10", "program": "dft", "energy_above_hull_meV_per_atom": 0, "magnetic_order": "none"}, "notes_on_the_results": {"notes": ["Without the coupling, neither edge is a threefold level that lies clear of the other bands, so no split-off energy is given."]}, "run_times": {"this_property": ["r²SCAN single point, 2 runs (8 atoms): 5 s (50 k-points) and 8 s (162 k-points) on 4 vCPUs (AMD EPYC).", "r²SCAN single point with band energies, 2 runs (8 atoms, 50 k-points): 6 s (bands at 11 k-points) and 11 s (bands at 40 k-points) on 4 vCPUs (AMD EPYC).", "r²SCAN+SOC single point with band energies (8 atoms, 50 k-points, with a search for the band edges over many further k-points): 8 s on 16 vCPUs (AMD EPYC).", "Together these used 4.1 vCPU-minutes."]}}